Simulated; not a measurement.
{"formula": "Ca4Rh3", "space_group": "C2/c", "property": "orbital make-up of the electronic states", "method": {"name": "r²SCAN, with Löwdin's projections of the states", "program": "our DFT code", "known_error": "In our tests on 61 crystals, our DFT code and VASP agreed within 0.05 eV on a centre and 1 point on a share nine times in ten, but another choice of orbitals often changes a share by 10 to 60% of itself, and typically moves a centre by 0.1 eV, or by 0.3 for an early metal's d and 0.7 for a metal's p."}, "notes": ["Our DFT code projects the states on free atoms' orbitals, made orthogonal by Löwdin's method, and our own script averages over energy, so counts and shares are approximate.", "A shell's centre is the mean energy of the middle 80% of its filled states, over all its element's atoms, and its marks are the means around their 10% and 90% points. Its count includes its share of the bonds, so a formally empty shell has one too.", "Energies are from the Fermi level, and states are counted down to −12 eV. A shell may have gaps between its marks, so its centre is a mean and needn't be a level. Weight in a distant band can pull a mark far out, and the centre too.", "Densities of states are of both spins, and are converged to about 5%, except beside narrow peaks and in dips. Those at the Fermi level are averaged over about 0.1 eV, so beside a steep edge they take in its tail.", "The rest of the states lies in shells that aren't named, such as most elements' outer s, or in no orbital, as between the atoms. Most metals' empty p shells aren't projected on, so their neighbours' counts and shares take in part of that weight.", "The empty d shell of Ca is projected on for the shares, and not for the counts.", "The d shell of Ca is wide enough to take in part of the neighbours' states, so its weight at the Fermi level can be too high."], "values": {"filled_shells": {"Rh 4d": {"electrons_per_atom": 8.8, "centre_eV": -1.97, "lower_mark_eV": -3.2, "upper_mark_eV": -0.7}}, "states_at_the_fermi_level_per_eV_per_atom": 0.66, "mean_states_per_eV_per_atom_in_ranges_from_the_fermi_level": {"−1.5 to 0 eV": 1.18, "−0.3 to 0 eV": 0.74, "0 to 0.3 eV": 0.51, "0 to 1.5 eV": 0.58}, "shares_at_the_fermi_level_percent": {"Rh 4d": 59, "Ca 3d": 19, "the rest": 22}, "states_at_the_fermi_level_per_eV_per_atom_of_its_element": {"Ca 3d": 0.22, "Rh 4d": 0.91}}, "structure": {"cell": {"a": 9.163, "b": 6.955, "c": 11.012, "beta": 102.54}, "sites": [["Ca", "8f", 0.0429, 0.2416, 0.4817], ["Ca", "8f", 0.2089, 0.4225, 0.7849], ["Rh", "4e", 0, 0.9389, 0.25], ["Rh", "8f", 0.2193, 0.0929, 0.9365]], "relaxed_in": "r²SCAN", "starting_structure": "a calculated one from the Open Quantum Materials Database"}, "ground_state": {"method": "r²SCAN", "program": "our DFT code", "energy_above_hull_meV_per_atom": 20, "magnetic_order": "none"}, "notes_on_the_results": {"notes": ["Within 1.5 eV of the Fermi level the density of states, per eV and atom and averaged over about 0.1 eV, is highest (2.29) at −1.30 eV. It stays above half of that from −2.83 to −1.02 eV, which reaches beyond those 1.5 eV. Within 1.5 eV of the Fermi level it is lowest (0.46) at +0.25 eV."]}, "run_times": {"this_property": ["Our DFT code, r²SCAN single point with density of states, 2 runs (14 atoms, 196 k-points, 864-point k-mesh for the density of states): 63 to 92 s each on 16 vCPUs (AMD EPYC).", "Of these, the runs added for the analysis of the shells (methods run: r²SCAN) used 25 vCPU-minutes.", "Of these, the runs added for the analysis of the Fermi level (methods run: r²SCAN) used 17 vCPU-minutes.", "A calculation may also rest on runs that weren't added for it."]}}